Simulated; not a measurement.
{"formula": "C16H13N3S2", "space_group": "P2_1", "property": "band gap", "method": {"name": "HSE06, without phonons or spin–orbit coupling, but for the values that name the coupling", "program": "dft", "known_error": ""}, "notes": ["Coordinates of k are in the reciprocal axes of the conventional cell."], "structure": {"cell": {"a": 7.42, "b": 5.811, "c": 16.033, "beta": 98.52}, "sites": [["C", "2a", 0.121, 0.0191, 0.0963], ["C", "2a", 0.1417, 0.7537, 0.6669], ["C", "2a", 0.1583, 0.0645, 0.0156], ["C", "2a", 0.1708, 0.7071, 0.7527], ["C", "2a", 0.1944, 0.5877, 0.6126], ["C", "2a", 0.1925, 0.8201, 0.1365], ["C", "2a", 0.2503, 0.5, 0.7841], ["C", "2a", 0.2653, 0.9142, 0.9757], ["C", "2a", 0.2757, 0.3785, 0.6436], ["C", "2a", 0.2843, 0.3232, 0.5081], ["C", "2a", 0.3028, 0.3348, 0.7303], ["C", "2a", 0.3036, 0.6687, 0.0972], ["C", "2a", 0.3092, 0.4818, 0.217], ["C", "2a", 0.3172, 0.2134, 0.4277], ["C", "2a", 0.3389, 0.7169, 0.0158], ["C", "2a", 0.3414, 0.2972, 0.2818], ["H", "2a", 0.0382, 0.1371, 0.1264], ["H", "2a", 0.0809, 0.9148, 0.6432], ["H", "2a", 0.1048, 0.2203, 0.9841], ["H", "2a", 0.1318, 0.8358, 0.7955], ["H", "2a", 0.1994, 0.1054, 0.4037], ["H", "2a", 0.2718, 0.4692, 0.8516], ["H", "2a", 0.2308, 0.1713, 0.2687], ["H", "2a", 0.2975, 0.9552, 0.9137], ["H", "2a", 0.3643, 0.1742, 0.7543], ["H", "2a", 0.4491, 0.4874, 0.3843], ["H", "2a", 0.425, 0.6026, 0.9858], ["H", "2a", 0.4343, 0.0965, 0.4417], ["H", "2a", 0.4676, 0.2062, 0.2743], ["N", "2a", 0.3258, 0.234, 0.5825], ["N", "2a", 0.3358, 0.3895, 0.3655], ["N", "2a", 0.3686, 0.4807, 0.1451], ["S", "2a", 0.1697, 0.7146, 0.2356], ["S", "2a", 0.1814, 0.596, 0.5038]], "relaxed_in": "r²SCAN+rVV10", "starting_structure": "a measured one from the Crystallography Open Database"}, "values": {"band_gap_eV": 3.96, "gap_type": "direct", "valence_top_at": "Γ", "conduction_bottom_at": "Γ", "least_direct_gap_eV": 3.96, "band_gap_with_spin_orbit_eV": 3.96}, "ground_state": {"method": "r²SCAN+rVV10", "program": "dft", "energy_above_hull_meV_per_atom": 204, "band_gap_eV": 3.24, "magnetic_order": "none"}, "notes_on_the_results": {"notes": ["The valence bands are as high at the zone-boundary point k = (0, 0, 0.5), to within 0.01 eV.", "Spin–orbit coupling doesn't change the gap in r²SCAN on this structure, and so is taken not to change HSE06's.", "The remaining notes are on the crystal's structure and ground state.", "Its volume ends 6% smaller than in the measured structure from which it began. The calculation leaves out thermal and zero-point expansion."]}, "run_times": {"this_property": ["HSE06 single point with band energies (68 atoms, 8 k-points, bands at 4 k-points): 94 s on 16 vCPUs (Intel Xeon).", "r²SCAN single point, 2 runs (68 atoms): 8 s (18 k-points) and 26 s (60 k-points) on 16 vCPUs (AMD EPYC).", "r²SCAN single point with band energies, 2 runs (68 atoms, 18 k-points): 13 s (bands at 10 k-points) and 23 s (bands at 40 k-points) on 16 vCPUs (AMD EPYC).", "r²SCAN+SOC single point with band energies (68 atoms, 18 k-points, with a search for the band edges over many further k-points): 2.7 min on 16 vCPUs (AMD EPYC).", "Together these used 87 vCPU-minutes.", "Of these, the runs added for a study of the band edges with spin–orbit coupling (methods run: r²SCAN, r²SCAN+SOC) used 62 vCPU-minutes.", "A calculation may also rest on runs that weren't added for it."]}}